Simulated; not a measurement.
{"formula": "LaYScMg", "space_group": "F-43m", "property": "relaxed structure and formation energy", "method": {"name": "r²SCAN", "program": "dft", "known_error": "On alloys and other crystals with few anions or none in our tests, it missed measured formation enthalpies by 0.05 eV per atom and volumes by 1.5% on average. Its competing phases and elements may have used any of our builds. Put on one zero, their energies agreed within 0.13 meV per atom in nine of ten, but about one magnetic run in fifty ended in another state."}, "notes": ["A learned potential took the relaxation's first steps, and DFT finished it. No distortion of lower symmetry was looked for, except any that an order of spins or orbitals brings, so the crystal may be unstable against one.", "The hull is built from a list of measured and predicted phases of these elements, in the same method. Most of those were relaxed by a learned potential and then loosely by DFT, which in a few left the potential's cell as it was.", "In our tests the cohesive energies of 22 transition metals missed by 0.4 eV per atom on average, and a compound carries its elements' errors in proportion.", "The states at the Fermi level are averaged over about 0.1 eV.", "Our list of phases has no other structure of this formula, so none was compared."], "caution": "Some of these results are doubtful; see the notes after them.", "values": {"formation_energy_eV_per_atom": 0.024, "energy_above_hull_meV_per_atom": 86, "cohesive_energy_eV_per_atom": 3.42, "band_gap_eV": 0.0, "states_at_fermi_level_per_eV_per_atom": 1.27, "unenhanced_sommerfeld_coefficient_mJ_per_K2_per_mol_of_atoms": 2.99, "density_g_per_cm3": 4.16, "volume_Å3_per_atom": 29.66, "magnetic_order": "ferromagnetic", "kind_of_order_is_decided_in_this_method": false, "net_moment_μB_per_formula_unit": 0.26, "dimensions_of_bonding": 3, "is_polar": false, "nearest_neighbours_Å": {"La–Mg": 3.38, "La–Sc": 3.38, "Y–Sc": 3.38}, "neighbours": {"La": "4 Sc at 3.38 Å, 4 Mg at 3.38 Å and 6 Y at 3.90 Å", "Y": "4 Sc at 3.38 Å, 4 Mg at 3.38 Å and 6 La at 3.90 Å", "Sc": "4 Y at 3.38 Å, 4 La at 3.38 Å and 6 Mg at 3.90 Å", "Mg": "4 La at 3.38 Å, 4 Y at 3.38 Å and 6 Sc at 3.90 Å"}, "lowest_mixture_of_other_formulas": [{"formula": "LaMg", "space_group": "Pm-3m", "share_of_atoms": 0.5, "formation_energy_eV_per_atom": -0.125, "structure_is_from": "the Materials Project"}, {"formula": "Sc", "share_of_atoms": 0.25}, {"formula": "Y", "share_of_atoms": 0.25}], "energy_above_that_mixture_meV_per_atom": 86}, "structure": {"cell": {"a": 7.8}, "sites": [["La", "4a", 0, 0, 0], ["Y", "4b", 0.5, 0.5, 0.5], ["Sc", "4c", 0.25, 0.25, 0.25], ["Mg", "4d", 0.75, 0.75, 0.75]], "relaxed_in": "r²SCAN", "before_relaxation": {"source": "a calculated one from the Alexandria database", "space_group": "F-43m", "cell": {"a": 7.77}, "sites": [["La", "4a", 0, 0, 0], ["Y", "4b", 0.5, 0.5, 0.5], ["Sc", "4c", 0.25, 0.25, 0.25], ["Mg", "4d", 0.75, 0.75, 0.75]]}}, "notes_on_the_results": {"notes": ["The formation energy is relative to double hcp La, hcp Y (ferromagnetic in r²SCAN, unlike the real metal; the moments lower that metal by about 40 meV per Y atom), hcp Sc (ferromagnetic in r²SCAN, unlike the real metal; the moments lower that metal by about 40 meV per Sc atom) and hcp Mg.", "The magnetic order is undecided, since the lowest states are too close to rank with confidence. DFT often gives a metal weak moments that the real one lacks, so this one's may not be real."]}, "run_times": {"relaxation_and_ground_state": ["The learned potential PET-MAD, first guess at the structure, which DFT may not use (4 atoms): 12 s on 4 vCPUs (AMD EPYC).", "r²SCAN single point, 9 runs: from 4 s (4 atoms, 7×7×7 k-mesh, light settings) to 31 s (8 atoms, 256 k-points, spin-polarised, light settings) on 4 vCPUs (AMD EPYC), summing to 99 s.", "r²SCAN relaxation, 3 runs (4 atoms, 4 steps): from 14 s (7×7×7 k-mesh, spin-polarised) to 21 s (12×12×12 k-mesh) on 4 vCPUs (AMD EPYC), summing to 51 s.", "r²SCAN relaxation (4 atoms, 12×12×12 k-mesh, spin-polarised, 4 steps): 11 s on 16 vCPUs (AMD EPYC).", "r²SCAN single point with band energies (4 atoms, 12×12×12 k-mesh, bands at 72 k-points, spin-polarised): 27 s on 4 vCPUs (AMD EPYC).", "Together these used 16 vCPU-minutes."]}}